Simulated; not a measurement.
{"formula": "LaMnIrSi2", "space_group": "I-4m2", "property": "magnetocrystalline anisotropy and orbital moments", "method": {"name": "r²SCAN with spin–orbit coupling, in the projected form, by second variation, summed by tetrahedra", "program": "dft", "known_error": "On 20 ferromagnetic metals in our tests, given their measured structures and orders, it had the measured easy direction for 16 and the anisotropy constant within a factor of two for 10, but another order can reverse its sign. r²SCAN has no unique form for spins that can tilt. On 60 random magnets with small cells, in the DFT code but with smearing, older PAW data and coarser k-meshes, the spin–orbit part in its multicollinear form, which we trust less, differed from the projected form's by a median of 21%, and had the other sign for 6. In the projected form, second variation came within 10% of self-consistent runs for 56 of the 58 of those that had both."}, "notes": ["These values belong to the calculated collinear order, which may well not be the real one, and another order would have others.", "In the calculated order, spins are opposed in half of the Mn–Mn pairs at 4.09 Å and in all at 5.78 Å. The real crystal's pattern can be another.", "With so heavy an element, second variation can be a third off a self-consistent result.", "The anisotropy is for 0 K, and includes the dipolar energy. We haven't tested the orbital moments against measurements.", "The remaining notes are on the crystal's structure and ground state.", "r²SCAN can give a metal moments that are too large, or that the real one lacks, and can choose the wrong order."], "values": {"anisotropy_constant_MJ_per_m3": 2.48, "anisotropy_energy_meV_per_magnetic_atom": 1.4, "easy_axis": "b", "hard_axis": "[0.06 0 1]", "direction_is_clear_of_the_k_point_error": true, "orbital_moments_μB": {"spins along b": {"Mn": 0.052, "Ir": 0.008}, "spins along [1 0 −0.01]": {"Mn": 0.059, "Ir": 0.007}}}, "structure": {"cell": {"a": 4.09, "c": 10.578}, "sites": [["La", "2a", 0, 0, 0], ["Mn", "2c", 0, 0.5, 0.25], ["Ir", "2d", 0, 0.5, 0.75], ["Si", "4e", 0, 0, 0.3779]], "relaxed_in": "r²SCAN", "starting_structure": "a calculated one from the Open Quantum Materials Database"}, "ground_state": {"method": "r²SCAN", "program": "dft", "energy_above_hull_meV_per_atom": 0, "magnetic_order": "antiferromagnetic"}, "notes_on_the_results": {"notes": ["Spin–orbit coupling is added to the collinear state by second variation. In r²SCAN the spin moments within atomic spheres are Mn ±3.31; Si ±0.06 and 0.00 μB.", "The easiest direction is b. Spins along [1 0 −0.01] cost 1.37 meV per magnetic atom more, and along [0.06 0 1], the hardest, 3.46. The barrier between the first two is K = 2.48 MJ/m³, to within about 0.11 from the k-points and how they are summed. The order has less symmetry than the crystal, and this is for the domain whose spins are reversed by the shortest step along a and kept by that along b.", "In meV per magnetic atom, the energy along [1 0 −0.01] less that along b is made of +1.22 from spin–orbit coupling in second variation with smearing, +0.10 from removing the smearing and +0.05 from the dipolar fields between the atoms (without a sample's shape). Half the change in each element's spin–orbit energy is La +0.00, Mn −0.18, Ir +1.45, Si −0.01. That splits what two elements cause together equally between them, and would add up to the first part if second order were exact.", "Orbital moments are means over a site's atoms, projected on orthogonalised (Löwdin) atomic orbitals, in second variation, and positive where parallel to the atom's spin.", "The dipolar part is summed over the spin density of the run without spin–orbit coupling. It leaves out each atom's field on itself, taking an atom to be all the points that lie nearest to it.", "In its projected form, r²SCAN sees the spin density only along the direction that is being tested, so a tilt of the spins away from that direction has no exchange field.", "The finest k-mesh has 1,920 points. The directions' energies are summed on it by tetrahedra, which have no smearing but converge more slowly with the k-mesh. The density, the spin and orbital moments and the elements' shares have a Gaussian smearing of 0.1 eV. The PAW data and the cutoff, of 627 eV, are the defaults of the DFT code."]}, "run_times": {"this_property": ["r²SCAN single point (10 atoms, 240 k-points, spin-polarised): 59 s on 8 vCPUs (Intel Xeon).", "NumPy and SciPy, dipolar sum over the spin density: 8 s on 8 vCPUs (Intel Xeon).", "r²SCAN single point with force-theorem magnetic anisotropy, continued from the converged state (10 atoms, 240 k-points, 1,920-point k-mesh for the non-self-consistent bands, spin-polarised): 12 min on 8 vCPUs (Intel Xeon).", "Together these used 1.8 vCPU-hours."]}}